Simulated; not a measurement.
{"formula": "C6H4AgN3O3", "space_group": "P2_1/c", "property": "effective masses", "method": {"name": "r²SCAN+rVV10 without spin–orbit coupling or phonons, as the bare bands' conductivity masses, averaged over each edge's carriers at 300 K", "program": "The DFT code and BoltzTraP2 26.3.1"}, "notes": ["A carrier's mass is the harmonic mean over directions.", "The distance to the next band is the least at one k-point, among the states within 0.1 eV of the edge.", "Values are capped at 50 mₑ. A heavier mass is only rough, and the interpolation's noise can make it far too light.", "Coordinates of k are in the reciprocal axes of the conventional cell.", "The remaining notes are on the crystal's structure and ground state.", "Another structure of this formula may hold other molecules, as an isomer does, and then isn't a form of the same compound.", "r²SCAN+rVV10 puts Cu's and Ag's filled d levels too high, so such a compound's gap is typically 0.6 to 1.1 eV too narrow, and can close."], "caution": "Some of these results are doubtful; see the notes after them.", "structure": {"cell": {"a": 7.104, "b": 7.145, "c": 15.535, "beta": 108.16}, "sites": [["Ag", "4e", 0.2417, 0.1797, 0.1173], ["C", "4e", 0.0529, 0.1894, 0.9039], ["C", "4e", 0.1396, 0.0057, 0.3566], ["C", "4e", 0.1457, 0.1321, 0.4253], ["C", "4e", 0.2198, 0.6705, 0.8813], ["C", "4e", 0.3075, 0.5749, 0.0366], ["C", "4e", 0.3042, 0.7117, 0.9725], ["O", "4e", 0.2495, 0.1642, 0.7582], ["O", "4e", 0.4688, 0.0165, 0.8655], ["O", "4e", 0.4702, 0.5841, 0.7599], ["N", "4e", 0.0311, 0.5492, 0.6138], ["N", "4e", 0.229, 0.095, 0.5143], ["N", "4e", 0.417, 0.0885, 0.7875], ["H", "4e", 0.0737, 0.0445, 0.2864], ["H", "4e", 0.2185, 0.7741, 0.8304], ["H", "4e", 0.3686, 0.6526, 0.4945], ["H", "4e", 0.376, 0.5997, 0.1085]], "relaxed_in": "r²SCAN+rVV10", "starting_structure": "a measured one from the Crystallography Open Database"}, "values": {"electron_mass_mₑ": 12, "electron_masses_by_direction_mₑ": {"along b": 6.8, "along a": 9.1, "normal to the ab plane": "over 50"}, "electron_mass_within_layers_mₑ": 11, "electron_density_of_states_mass_mₑ": 15, "effective_density_of_conduction_states_at_300_K_per_cm3": 1.5e+21, "conduction_bottom_at": "near k = (0.22, 0.31, 0.03)", "distance_to_the_next_conduction_band_eV": 0.0, "hole_mass_mₑ": 13, "hole_masses_by_direction_mₑ": {"along b": 4.5, "at 21° from the normal to the bc plane": "over 50", "along [10−1]": "over 50"}, "hole_mass_within_layers_mₑ": 8.8, "hole_density_of_states_mass_mₑ": 14, "effective_density_of_valence_states_at_300_K_per_cm3": 1.3e+21, "valence_top_at": "Γ", "distance_to_the_next_valence_band_eV": 0.0}, "ground_state": {"method": "r²SCAN+rVV10", "program": "dft", "energy_above_hull_meV_per_atom": 514, "magnetic_order": "none"}, "notes_on_the_results": {"notes": ["Electrons, whose edge lies at a point near k = (0.22, 0.31, 0.03): 6.80 mₑ along b, 9.07 along a and over 600 normal to the ab plane, with a harmonic mean of 11.6. Within the layers the mass runs from 6.80 mₑ along b to 30.2 at 24° from [101], with a harmonic mean of 11.1. Their density-of-states mass, with all bands and valleys, is 15.3 mₑ. At the edge's own wavevector, the next band lies 0.08 eV higher. Among the states within 0.1 eV of the edge, that vertical distance falls to zero.", "Holes, whose edge lies at Γ: 4.51 mₑ along b, 170 at 21° from the normal to the bc plane and 350 along [10−1], with a harmonic mean of 13.0. Within the layers the mass runs from 4.51 mₑ along b to 180 at 24° from [101], with a harmonic mean of 8.81, or 8.28 with the heavier counted as 50. Their density-of-states mass, with all bands and valleys, is 13.9 mₑ. At the edge's own wavevector, the next band lies 0.01 eV lower. Among the states within 0.1 eV of the edge, that vertical distance falls to zero.", "The remaining notes are on the crystal's structure and ground state.", "Another structure of this formula, a measured one (COD 2017939) in space group P-1, lies 290 meV per atom below the crystal."], "on_the_method": {"known_error": "We have no test on bands as narrow as its electrons' and holes', whose masses depend strongly on the functional, and whose real carriers often hop as small polarons."}}, "run_times": {"this_property": ["r²SCAN+rVV10 single point with band energies, 6 runs (68 atoms, 18 k-points): from 12 s (bands at 26 k-points) to 2.1 min (bands at 320 k-points) on 16 vCPUs, summing to 5.7 min.", "BoltzTraP2, band interpolation and Boltzmann transport (68 atoms, 8 bands, 254 irreducible k-points): 4 s on 4 vCPUs (Intel Xeon).", "Together these used 91 vCPU-minutes."]}}